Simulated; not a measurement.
{"formula": "Ba3Zr2S7", "space_group": "P4_2/mnm", "property": "band gap under pressure", "method": {"name": "r²SCAN+rVV10, from cells of slightly less and more volume with the shape and atoms relaxed, at 0 K", "program": "dft", "known_error": "In our tests of r²SCAN on nine mostly stiff crystals without moments, the gap's dE/d ln V was on average 1.0 eV from the measured one and its dE/dP 7 meV per GPa, though a soft crystal's error per GPa can be many times that."}, "caution": "Some of these results are doubtful; see the notes after them.", "structure": {"cell": {"a": 7.094, "c": 25.373}, "sites": [["Ba", "4f", 0.2455, 0.2455, 0], ["Ba", "8j", 0.2624, 0.2624, 0.1813], ["Zr", "8j", 0.2506, 0.2506, 0.4002], ["S", "4e", 0, 0, 0.1111], ["S", "4e", 0, 0, 0.4176], ["S", "4g", 0.2087, 0.7913, 0], ["S", "8h", 0, 0.5, 0.0956], ["S", "8j", 0.2174, 0.2174, 0.3019]], "relaxed_in": "r²SCAN+rVV10", "starting_structure": "a measured one from the Crystallography Open Database"}, "values": {"gap_slope_with_pressure_meV_per_GPa": -15.6, "gap_slope_with_log_volume_eV": 1.03, "least_direct_gap_slope_with_log_volume_eV": 0.8, "hydrostatic_bulk_modulus_GPa": 66.4}, "ground_state": {"method": "r²SCAN+rVV10", "program": "dft", "energy_above_hull_meV_per_atom": 0, "band_gap_eV": 1.09, "magnetic_order": "none"}, "notes_on_the_results": {"notes": ["With 2% less and more volume (steps of 0.02 in ln V), and the shape and atoms relaxed, the pressure changes by +1.39 and −1.27 GPa, which is a bulk modulus of 66.4 GPa. Each 1% of volume changes a by 0.32% and c by 0.36%.", "The r²SCAN+rVV10 gap changes by −23 meV when squeezed and by +19 meV when stretched, so dE/d ln V is 1.03 eV and dE/dP is −15.6 meV per GPa.", "The least direct gap changes by −17 meV when squeezed and by +15 meV when stretched, so its dE/d ln V is 0.80 eV and its dE/dP is −12.0 meV per GPa.", "A slope of under 1 eV in the volume is within the method's error, so even its sign is unsure.", "The remaining notes are on the crystal's structure and ground state.", "At its size, the gap in r²SCAN+rVV10 is typically 20 to 40% too narrow, by our tests, and can be under half the real one."]}, "run_times": {"this_property": ["r²SCAN+rVV10 relaxation in a fixed cell, 5 runs (48 atoms, 32 k-points): from 23 s (1 step) to 49 s (4 steps) on 16 vCPUs (AMD EPYC), summing to 2.9 min.", "r²SCAN+rVV10 single point with band energies, 3 runs (48 atoms, 16 k-points, bands at 12 k-points): 19 to 21 s each on 16 vCPUs (AMD EPYC), summing to 60 s.", "Together these used 62 vCPU-minutes."]}}